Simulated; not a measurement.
{"formula": "SrZrSiO5", "space_group": "C2/c", "property": "lattice thermal conductivity", "of": {"temperature_K": 300}, "method": {"name": "harmonic phonons by finite displacements in r²SCAN", "program": "Our DFT code for the forces and phonopy 4.13 for the interpolation, with our own scripts for the force constants and sums", "known_error": "In our tests of r²SCAN, 11 of 136 crystals with a measured structure had an imaginary mode, and in 7 crystals whose lowest mode was at 20i to 73i cm⁻¹, VASP's lay within 9 cm⁻¹ of it."}, "notes": ["Wavevectors q are in the reciprocal axes of the conventional cell.", "The remaining notes are on the crystal's structure and ground state.", "The gap in r²SCAN is typically 20 to 30% too narrow, by our tests."], "caution": "Some of these results are doubtful; see the notes after them.", "structure": {"cell": {"a": 6.883, "b": 9.187, "c": 7.451, "beta": 113.41}, "sites": [["Sr", "4e", 0, 0.3348, 0.25], ["Zr", "4a", 0, 0, 0], ["Si", "4e", 0, 0.683, 0.25], ["O", "4e", 0, 0.078, 0.25], ["O", "8f", 0.0968, 0.2138, 0.6245], ["O", "8f", 0.1792, 0.4264, 0.9017]], "relaxed_in": "r²SCAN", "starting_structure": "a calculated one from the Alexandria database"}, "values": {"conductivity_W_per_m_K": null}, "ground_state": {"method": "r²SCAN", "program": "our DFT code", "energy_above_hull_meV_per_atom": 18, "magnetic_order": "none"}, "notes_on_the_results": {"notes": ["No conductivity was calculated, since the Boltzmann equation needs every phonon to be real.", "There are imaginary modes at 1 of the 7 wavevectors that were calculated. The lowest calculated mode is 30i cm⁻¹ at q = (2/5, 0, −3/5). It has 76% of its kinetic energy on Sr and 15% on O. Sr moves furthest. So the crystal would distort at 0 K, unless zero-point motion prevents it. Heat can make such a structure stable, which harmonic phonons can't show."]}, "run_times": {"this_property": ["Our DFT code, r²SCAN single point, 32 runs (16 atoms): from 15 s (4×4×4 k-mesh) to 28 s (75 k-points) on 4 vCPUs (AMD EPYC), summing to 10 min.", "Our DFT code, r²SCAN single point, 104 runs: from 10 s (32 atoms, 32 k-points) to 47 s (80 atoms, 15 k-points) on 16 vCPUs (AMD EPYC), summing to 28 min.", "Our DFT code, r²SCAN DFPT permittivity and Born charges with their ground state (16 atoms, 45 k-points, further k-points of its own for the field's response): 13 s on 16 vCPUs (AMD EPYC).", "phonopy, phonon spectrum and thermal properties from given force constants (16 atoms): 5 s on 4 vCPUs (AMD EPYC).", "phonopy, phonon density of states from given force constants (16 atoms): 3 s on 4 vCPUs (AMD EPYC).", "Together these used 8.1 vCPU-hours."]}}